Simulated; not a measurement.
{"formula": "Sr2NiGe3", "space_group": "Fmmm", "property": "orbital make-up of the electronic states", "method": {"name": "r²SCAN, with Löwdin's projections of the states", "program": "our DFT code", "known_error": "In our tests on 61 crystals, our DFT code and VASP agreed within 0.05 eV on a centre and 1 point on a share nine times in ten, but another choice of orbitals often changes a share by 10 to 60% of itself, and typically moves a centre by 0.1 eV, or by 0.3 for an early metal's d and 0.7 for a metal's p."}, "notes": ["Our DFT code projects the states on free atoms' orbitals, made orthogonal by Löwdin's method, and our own script averages over energy, so counts and shares are approximate.", "A shell's centre is the mean energy of the middle 80% of its filled states, over all its element's atoms, and its marks are the means around their 10% and 90% points. Its count includes its share of the bonds, so a formally empty shell has one too.", "Energies are from the Fermi level, and states are counted down to −12 eV, or −17 for Ge 4s and Ge 4p. A shell may have gaps between its marks, so its centre is a mean and needn't be a level. Weight in a distant band can pull a mark far out, and the centre too.", "Densities of states are of both spins, and are converged to about 5%, except beside narrow peaks and in dips. Those at the Fermi level are averaged over about 0.1 eV, so beside a steep edge they take in its tail.", "The rest of the states lies in shells that aren't named, such as most elements' outer s, or in no orbital, as between the atoms. Most metals' empty p shells aren't projected on, so their neighbours' counts and shares take in part of that weight.", "The empty d shell of Sr is projected on for the shares, and not for the counts.", "The d shell of Sr is wide enough to take in part of the neighbours' states, so its weight at the Fermi level can be too high."], "values": {"filled_shells": {"Ni 3d": {"electrons_per_atom": 9.0, "centre_eV": -1.58, "lower_mark_eV": -2.7, "upper_mark_eV": -0.7}, "Ge 4s": {"electrons_per_atom": 1.5, "centre_eV": -8.51, "lower_mark_eV": -10.6, "upper_mark_eV": -4.0}, "Ge 4p": {"electrons_per_atom": 3.3, "centre_eV": -2.5, "lower_mark_eV": -6.2, "upper_mark_eV": -0.6}}, "states_at_the_fermi_level_per_eV_per_atom": 0.42, "mean_states_per_eV_per_atom_in_ranges_from_the_fermi_level": {"−1.5 to 0 eV": 0.92, "−0.3 to 0 eV": 0.52, "0 to 0.3 eV": 0.42, "0 to 1.5 eV": 0.31}, "shares_at_the_fermi_level_percent": {"Ge 4p": 41, "Ni 3d": 27, "Sr 4d": 25, "Ge 4s": 1, "the rest": 5}, "states_at_the_fermi_level_per_eV_per_atom_of_its_element": {"Sr 4d": 0.32, "Ni 3d": 0.69, "Ge 4s": 0.011, "Ge 4p": 0.35}}, "structure": {"cell": {"a": 8.353, "b": 9.343, "c": 14.495}, "sites": [["Sr", "8f", 0.25, 0.25, 0.25], ["Sr", "8h", 0, 0.2463, 0], ["Ni", "8i", 0, 0, 0.3327], ["Ge", "8i", 0, 0, 0.174], ["Ge", "16n", 0.2376, 0, 0.4129]], "relaxed_in": "r²SCAN", "starting_structure": "a calculated one from the Alexandria database"}, "ground_state": {"method": "r²SCAN", "program": "our DFT code", "energy_above_hull_meV_per_atom": 0, "magnetic_order": "none"}, "notes_on_the_results": {"notes": ["Within 1.5 eV of the Fermi level the density of states, per eV and atom and averaged over about 0.1 eV, is highest (1.90) at −1.40 eV. It stays above half of that from −2.43 to −0.83 eV, which reaches beyond those 1.5 eV. Within 1.5 eV of the Fermi level it is lowest (0.18) at +0.60 eV."]}, "run_times": {"this_property": ["Our DFT code, r²SCAN single point with density of states, 2 runs (12 atoms, 6×6×6 k-mesh, 12×12×12 k-mesh for the density of states): 50 to 65 s each on 16 vCPUs (AMD EPYC).", "Of these, the runs added for the analysis of the shells (methods run: r²SCAN) used 17 vCPU-minutes.", "Of these, the runs added for the analysis of the Fermi level (methods run: r²SCAN) used 13 vCPU-minutes.", "A calculation may also rest on runs that weren't added for it."]}}